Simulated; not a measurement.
{"material": "amorphous C₅₀Si₅₀ at 2.539 g/cm³", "nominal_atomic_percent": {"C": 50.0, "Si": 50.0}, "how_its_cells_were_made": "Learned potentials (NEPs) cooled 6 melts of about 100 atoms (starting temperature 3500 to 4000 K) at 8.4 to 140 K/ps, at the stated density. Of several coolings of each, the amorphous one of lowest energy was annealed by the learned potential PET-MAD. The amorphous ones were 6 from the NEP fitted to PBEsol. VASP, in r²SCAN+rVV10 without spin, then relaxed each glass's atoms at 0 K. Springs hindered gas molecules from forming while it was hot. The density is an input. So fast a quench leaves far more dangling bonds than a real film has, and the composition may really crystallise or unmix.", "cells": 6, "density": {"method": "It's an input.", "g_per_cm3": 2.54}, "pressure": {"method": "The static pressure at that density, in r²SCAN+rVV10 by our DFT code.", "known_error": "It was within 1.5 GPa of VASP's in 19 films. It depends on the quench, and isn't a prediction of a deposited film's stress.", "caution": "Some of these results are doubtful; see the notes after them.", "gpa": -12.7, "notes_on_the_results": {"caution": ["At this density the quenched network is strongly stretched, so the values below aren't those of a film that is free of stress."]}}, "thermal_conductivity": {"method": "Calculated by the harmonic theory of Allen and Feldman, in r²SCAN+rVV10 without spin, by our plane-wave PAW DFT code. That relaxed each cell's atoms again at its volume, to 0.003 eV/Å, and found its force constants by perturbation theory, at 500 eV and the k-point (¼, ¼, ¼). They were interpolated to 4×4×4 wavevectors, with the long-ranged forces of the Born charges. Those forces are left out in cells 1, 5 and 6, where the filled and empty levels at that k-point, which may be a defect's, lie within 0.5 eV, and the levels there are smeared by 0.05 eV. A mode's diffusivity sums its couplings to the others by the heat flux, and we gave that sum's delta function a Gaussian's standard deviation of 1.6 to 1.7 meV, which is four spacings of the lower half of the modes. The modes have Bose–Einstein statistics, and the structure is frozen at every temperature. Anharmonicity, the long free paths of sound waves, any electrons' heat and a film's interfaces are left out.", "known_error": "It failed its check, and can read far too low. For 17 films of silicon nitride, silicon and carbon at room temperature, it gave a median 0.7 of the measured value, and 0.4 to 1.0 for eight in ten. It told them apart no better than one constant does. Hydrogenated silicon came out at a third of the measured value, and a bulk diamond-like carbon at under a tenth. Three carbon films read 0.8 to 1.5 at room temperature, and 0.4 to 0.9 at 100 K.", "numerical_tests": "In tests on ten networks' cells, more k-points moved the value at 300 K by 1% or less, and the Born charges' forces by up to 3%. Twice the atoms raised silicon's by 11%. VASP's force constants, with our own sum, agreed within about 1% in one cell.", "cautions": ["Some of these results are doubtful; see the notes after them."], "at_300_k_w_per_m_k": 1.27, "its_standard_error_over_the_cells": 0.02, "by_cell_at_300_k_w_per_m_k": {"1": 1.16, "2": 1.31, "3": 1.24, "4": 1.3, "5": 1.29, "6": 1.3}, "thermal_diffusivity_at_300_k_mm2_per_s": 0.645, "by_temperature_w_per_m_k": {"100 K": 0.514, "150 K": 0.814, "200 K": 1.03, "250 K": 1.17, "300 K": 1.27, "400 K": 1.39, "500 K": 1.45, "600 K": 1.49}, "notes_on_the_results": {"cautions": ["In cells 2, 5 and 6, halving or doubling the Gaussian changes the value at 300 K by 12 to 14%.", "In every cell, halving or doubling the Gaussian changes the value at 100 K by 20 to 28%."]}}, "minimum_thermal_conductivity": {"method": "Cahill and Pohl's formula, for comparison, with the speeds of sound from Voigt's averages of VASP's r²SCAN+rVV10 elastic constants. For those a learned potential proposed how the ions follow a strain.", "known_error": "For 17 films, the value at 300 K was a median 0.75 of the measured one, and 0.55 to 1.5 for eight in ten. It told them apart no better than one constant does.", "longitudinal_and_transverse_speeds_km_per_s": [9.78, 6.39], "at_300_k_w_per_m_k": 1.5, "at_high_temperature_w_per_m_k": 2.3}, "thermodynamics": {"method": "Our harmonic sums over the same r²SCAN+rVV10 modes of our DFT code, at constant volume.", "known_error": "They weren't checked against measurements. They leave out anharmonicity, expansion, the glass transition and the configurational entropy.", "heat_capacity_j_per_g_k": {"100 K": 0.176, "150 K": 0.357, "200 K": 0.524, "250 K": 0.663, "300 K": 0.774, "400 K": 0.928, "500 K": 1.02, "600 K": 1.08}, "vibrational_entropy_at_300_k_j_per_k_and_mole_of_atoms": 11.4, "zero_point_energy_mev_per_atom": 95.4}, "vibrations": {"method": "Our sums over the same harmonic r²SCAN+rVV10 modes and Allen–Feldman diffusivities of our DFT code, with the cells pooled. A participation ratio is 1 where all atoms share a mode's energy equally.", "known_error": "They weren't checked against measurements. In four cells of various glasses, VASP's wavenumbers agreed within about 5 cm⁻¹ (root mean square). So small a cell describes the lowest band poorly, and overstates a localised mode's participation ratio.", "columns": ["per cent of the modes", "their mean diffusivity in mm²/s", "per cent of the conductivity at 300 K", "their mean participation ratio at Γ", "per cent of the infrared intensity at Γ, by the Born charges of cells 2, 3 and 4"], "by_wavenumber_per_cm": {"0 to 100": [0.6, 4.783, 7.5, 0.04, 0.1], "100 to 200": [6.2, 1.509, 22.2, 0.35, 1.0], "200 to 300": [14.7, 0.818, 26.6, 0.42, 1.3], "300 to 400": [16.9, 0.706, 23.7, 0.41, 2.3], "400 to 500": [12.1, 0.536, 11.2, 0.42, 3.7], "500 to 600": [12.7, 0.232, 4.3, 0.32, 11.4], "600 to 700": [12.6, 0.148, 2.2, 0.22, 31.3], "700 to 800": [11.8, 0.148, 1.7, 0.18, 28.3], "800 to 900": [7.6, 0.107, 0.6, 0.12, 11.8], "900 to 1000": [3.6, 0.055, 0.1, 0.06, 5.8], "1000 to 1100": [0.9, 0.024, 0.0, 0.02, 3.1], "1200 to 1300": [0.1, 0.0, 0.0, 0.02, 0.0], "1300 to 1400": [0.2, 0.0, 0.0, 0.02, 0.0], "2100 to 2200": [0.1, 0.0, 0.0, 0.02, 0.0]}}, "dielectric_response": {"method": "Perturbation theory in r²SCAN+rVV10 by our DFT code, on a shifted 2×2×2 mesh, with the ions' part from the harmonic modes at Γ. One soft mode can dominate that part in a cell, so these are medians over cells 2, 3 and 4.", "known_error": "These weren't checked against measurements, and defect levels in a quenched cell's gap can inflate them. In 16 cells the electronic constant was a median 7% above that of a method in VASP, and the static one 11%.", "electronic_dielectric_constant": 7.95, "static_dielectric_constant": 13.0, "mean_born_charges_e": {"C": -2.66, "Si": 2.66}}, "run_times": ["r²SCAN+rVV10 relaxation, perturbation theory and Allen–Feldman sums in our DFT code, 3 runs (100 atoms): 458 to 488 s each on 16 vCPUs (AMD EPYC).", "r²SCAN+rVV10 relaxation, perturbation theory with a field and Allen–Feldman sums in our DFT code, 3 runs (100 atoms): 568 to 618 s each on 16 vCPUs (AMD EPYC)."]}